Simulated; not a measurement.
{"formula": "C12H40As2Mn3N8S8", "space_group": "P-1", "property": "orbital make-up of the electronic states", "method": {"name": "r²SCAN+rVV10, with Löwdin's projections of the states", "program": "our DFT code", "known_error": "In our tests on 61 crystals, our DFT code and VASP agreed within 0.05 eV on a centre and 1 point on a share nine times in ten, but another choice of orbitals often changes a share by 10 to 60% of itself, and typically moves a centre by 0.1 eV, or by 0.3 for an early metal's d and 0.7 for a metal's p."}, "notes": ["Our DFT code projects the states on free atoms' orbitals, made orthogonal by Löwdin's method, and our own script averages over energy, so counts and shares are approximate.", "A shell's centre is the mean energy of the middle 80% of its filled states, over all its element's atoms, and its marks are the means around their 10% and 90% points. Its count includes its share of the bonds, so a formally empty shell has one too.", "Energies are from the valence-band top, and states are counted down to −12 eV, or −17 for As 4s. A shell may have gaps between its marks, so its centre is a mean and needn't be a level. Weight in a distant band can pull a mark far out, and the centre too.", "The shares of the highest filled and the lowest empty state are means over any states that are degenerate with them. Those within 0.3 eV can differ, since a flatter band nearby can outweigh that state.", "The rest of the states lies in shells that aren't named, such as most elements' outer s, or in no orbital, as between the atoms. Most metals' empty p shells aren't projected on, so their neighbours' counts and shares take in part of that weight.", "The remaining notes are on the crystal's structure and ground state.", "Without a U, the gap in r²SCAN+rVV10 of a compound with moments on an open d shell can be several times too narrow.", "r²SCAN+rVV10 can choose the wrong magnetic order, or give one to a crystal that really has none."], "caution": "Some of these results are doubtful; see the notes after them.", "values": {"filled_shells": {"N 2p": {"electrons_per_atom": 4.0, "centre_eV": -6.51, "lower_mark_eV": -9.6, "upper_mark_eV": -3.0}, "H 1s": {"electrons_per_atom": 0.6, "centre_eV": -6.79, "lower_mark_eV": -10.3, "upper_mark_eV": -4.2}, "Mn 3d": {"electrons_per_atom": 5.2, "centre_eV": -2.62, "lower_mark_eV": -4.3, "upper_mark_eV": -0.5}, "C 2p": {"electrons_per_atom": 2.9, "centre_eV": -6.46, "lower_mark_eV": -9.5, "upper_mark_eV": -4.1}, "As 4s": {"electrons_per_atom": 1.4, "centre_eV": -13.87, "lower_mark_eV": -16.2, "upper_mark_eV": -9.0}, "As 4p": {"electrons_per_atom": 1.8, "centre_eV": -5.27, "lower_mark_eV": -6.0, "upper_mark_eV": -4.1}, "S 3p": {"electrons_per_atom": 4.7, "centre_eV": -2.83, "lower_mark_eV": -5.6, "upper_mark_eV": -1.3}}, "shares_within_0.3_eV_of_the_valence_band_top_percent": {"Mn 3d": 46, "N 2p": 23, "S 3p": 21, "C 2p": 1, "H 1s": 1, "the rest": 6}, "shares_within_0.3_eV_of_the_conduction_band_bottom_percent": {"S 3p": 50, "As 4s": 22, "Mn 3d": 12, "H 1s": 2, "As 4p": 2, "N 2p": 1, "C 2p": 1, "the rest": 10}, "shares_of_the_highest_filled_state_percent": {"Mn 3d": 52, "N 2p": 34, "S 3p": 4, "C 2p": 2, "H 1s": 1, "the rest": 7}, "shares_of_the_lowest_empty_state_percent": {"S 3p": 50, "As 4s": 23, "Mn 3d": 11, "H 1s": 2, "As 4p": 2, "C 2p": 1, "the rest": 11}}, "structure": {"cell": {"a": 6.904, "b": 10.341, "c": 10.661, "alpha": 87.32, "beta": 87.09, "gamma": 87.47}, "sites": [["N", "2i", 0.1621, 0.1825, 0.9442], ["N", "2i", 0.2189, 0.7967, 0.4409], ["N", "2i", 0.2399, 0.8563, 0.0196], ["N", "2i", 0.3018, 0.7066, 0.6821], ["H", "2i", 0.0122, 0.7378, 0.1976], ["H", "2i", 0.029, 0.6609, 0.5192], ["H", "2i", 0.0734, 0.3798, 0.8994], ["H", "2i", 0.1022, 0.8412, 0.3993], ["H", "2i", 0.1161, 0.4816, 0.6789], ["H", "2i", 0.125, 0.7125, 0.9211], ["H", "2i", 0.1718, 0.6987, 0.7315], ["H", "2i", 0.2233, 0.2162, 0.0214], ["H", "2i", 0.1919, 0.5964, 0.4022], ["H", "2i", 0.2709, 0.1679, 0.8778], ["H", "2i", 0.2636, 0.5238, 0.0449], ["H", "2i", 0.2626, 0.408, 0.559], ["H", "2i", 0.305, 0.8693, 0.1019], ["H", "2i", 0.3321, 0.8018, 0.3761], ["H", "2i", 0.3442, 0.871, 0.9493], ["H", "2i", 0.3641, 0.4406, 0.7028], ["H", "2i", 0.3551, 0.6284, 0.1516], ["H", "2i", 0.4111, 0.6861, 0.7421], ["H", "2i", 0.4638, 0.6109, 0.5446], ["H", "2i", 0.4495, 0.6296, -0.0065], ["Mn", "1a", 0, 0, 0], ["Mn", "2i", 0.3081, 0.9098, 0.6014], ["C", "2i", 0.0188, 0.2819, 0.8993], ["C", "2i", 0.1666, 0.7249, 0.0174], ["C", "2i", 0.179, 0.6616, 0.4807], ["C", "2i", 0.2616, 0.4772, 0.6333], ["C", "2i", 0.3137, 0.6118, 0.5828], ["C", "2i", 0.3174, 0.6206, 0.0537], ["As", "2i", 0.247, 0.1304, 0.296], ["S", "2i", 0.0121, 0.9697, 0.7476], ["S", "2i", 0.2346, 0.325, 0.2195], ["S", "2i", 0.2984, 0.133, 0.4964], ["S", "2i", 0.4948, 0.0135, 0.2219]], "relaxed_in": "r²SCAN+rVV10", "starting_structure": "a measured one from the Crystallography Open Database"}, "ground_state": {"method": "r²SCAN+rVV10", "program": "our DFT code", "energy_above_hull_meV_per_atom": 67, "magnetic_order": "antiferromagnetic"}, "notes_on_the_results": {"notes": ["What a shell has below the lowest energy that is counted, as in the 2s bands of N, O and F, is left out, so its count can be short. That limit may run through a band here, so the marks and centres of H 1s may depend on it."]}, "run_times": {"this_property": ["Our DFT code, r²SCAN+rVV10 single point with density of states (146 atoms, 3×3×3 k-mesh, 144-point k-mesh for the density of states, spin-polarised): 19 min on 16 vCPUs (AMD EPYC)."]}}